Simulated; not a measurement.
{"formula": "Ti2GeSi3", "space_group": "Pmmn", "property": "vacancy", "of": {"defect": "Si vacancy", "site": ["Si", "2b", 0.25, 0.75, 0.6856], "charge": 0}, "method": {"name": "r²SCAN supercell, relaxed in a fixed cell", "program": "dft", "known_error": "In 25 pure metals the vacancy's energy was 0.3 eV from the measured one on average and up to 1.1 eV off; no alloy or metallic compound was checked, and of magnetic compounds only two oxides, whose O vacancies were 0.3 and 0.9 eV too high."}, "notes": ["It is in a supercell of 96 atoms that repeats every 10.1 Å.", "In the compound the chemical potential of Si is at most its element's, and wherever it is lower, the vacancy costs less by as much.", "An element's sites are numbered in the order in which the structure lists them."], "values": {"formation_energy_with_its_atom_put_in_its_element_eV": 0.35, "the_same_with_no_atom_moved_eV": 0.98, "element_as": "Si (space group Fd-3m)", "change_of_net_moment_muB": 0.0}, "structure": {"origin_choice": 2, "cell": {"a": 3.553, "b": 3.582, "c": 13.816}, "sites": [["Ti", "2a", 0.25, 0.25, 0.1443], ["Ti", "2b", 0.25, 0.75, 0.3567], ["Ge", "2a", 0.25, 0.25, 0.8074], ["Si", "2a", 0.25, 0.25, 0.4999], ["Si", "2b", 0.25, 0.75, 0], ["Si", "2b", 0.25, 0.75, 0.6856]], "relaxed_in": "r²SCAN", "starting_structure": "an ordered model of a disordered alloy, made by putting other elements into a structure from the Materials Project or the Crystallography Open Database and relaxing it with the learned potential PET-OMat"}, "ground_state": {"method": "r²SCAN", "program": "dft", "energy_above_hull_meV_per_atom": 38, "magnetic_order": "none"}, "notes_on_the_results": {"notes": ["Of the sites that DFT relaxed, the cheapest is Si3.", "Relaxing moves the nearest atoms: 2 Ge by 0.33 Å inwards on average; 6 Ti by 0.04 Å outwards on average.", "A learned potential (PET-OMat) gave DFT its first guesses, and found no other low minimum by pushing the atoms around this vacancy. From the undistorted crystal, DFT reached the same energy. Also relaxed: Si1, 0.65 eV higher (its largest move is Si's 0.19 Å); Si2, 0.90 eV higher (its largest move is Ge's 0.15 Å). That comparison is only on the relaxation's coarser k-points."]}, "run_times": {"this_property": ["The learned potential PET-OMat, relaxations of a supercell with a vacancy (95 atoms, 3 defect positions): 37 s on 16 vCPUs (AMD EPYC).", "r²SCAN relaxation in a fixed cell, 5 runs (16 k-points): from 60 s (96 atoms, 4 steps) to 82 s (95 atoms, 4 steps) on 16 vCPUs (AMD EPYC), summing to 6.2 min.", "r²SCAN single point, 13 runs: from 12 s (12 atoms, 864 k-points) to 3.2 min (95 atoms, 108 k-points) on 16 vCPUs (AMD EPYC), summing to 19 min.", "r²SCAN single point (12 atoms, 128 k-points): 12 s on 4 vCPUs (AMD EPYC).", "Together these used 7.0 vCPU-hours.", "Its runs, timed or not, include those on the perfect crystal, but not any shared ones behind its element's energy."]}}